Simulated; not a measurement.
{"formula": "CuFe2H2As2O10", "space_group": "P-1", "property": "refractive index and optical absorption", "method": {"name": "r²SCAN+U by independent particles, moved to HSE06's gap, without excitons, local fields, phonons or spin–orbit coupling", "program": "dft", "known_error": "We have no test on magnets, and in our tests on 54 other crystals with direct gaps over 1.2 eV, it missed the refractive index measured below the gap by 3% on average."}, "notes": ["In a magnet one shift for all transitions is crude, and those within an ion's own shell, which colour many such crystals, are missing.", "The onsets share the error of HSE06's gap. In our tests on 44 magnetic insulators of 3d metals, HSE06 missed the measured gap, mostly an edge of absorption, by 0.7 eV on average, and was usually too wide.", "The remaining notes are on the crystal's structure and ground state.", "A crystal with this formula and space group has been made, but this one began from another, predicted structure, and needn't have the same arrangement of atoms.", "r²SCAN binds monovalent Cu in oxides too weakly against divalent Cu and the metal, by about 0.1 eV for each Cu atom in our test against measurement. So it makes Cu₂O unstable against CuO and Cu, though the real one is stable.", "r²SCAN+U can choose the wrong magnetic order, or give one to a crystal that really has none."], "caution": "The crystal's structure or ground state is in some doubt; see the notes after the results.", "structure": {"cell": {"a": 5.109, "b": 5.318, "c": 7.721, "alpha": 104.18, "beta": 105.67, "gamma": 101.29}, "sites": [["Cu", "1a", 0, 0, 0], ["Fe", "2i", 0.1853, 0.5988, 0.1929], ["H", "2i", 0.2408, 0.3517, 0.6312], ["As", "2i", 0.291, 0.7932, 0.6743], ["O", "2i", 0.0279, 0.7554, 0.7675], ["O", "2i", 0.1374, 0.3281, 0.9573], ["O", "2i", 0.1549, 0.7835, 0.4488], ["O", "2i", 0.4136, 0.5029, 0.6724], ["O", "2i", 0.4349, 0.9421, 0.1928]], "relaxed_in": "r²SCAN+U (U = 2.5 eV on Fe)", "starting_structure": "a calculated one from the Alexandria database"}, "values": {"refractive_index_at_long_wavelengths": 1.9, "electronic_permittivity": 3.63, "refractive_index_at_589_nm": 1.96, "refractive_index_at_589_nm_by_polarisation": {"at 18° from a": 1.89, "at 8° from b": 1.97, "at 42° from c": 2.02}, "birefringence_at_long_wavelengths": 0.113, "birefringence_at_589_nm": 0.138, "abbe_number": 20, "onset_of_direct_absorption_at_1_per_μm_eV": 3.35, "onset_above_band_gap_eV": 0.01, "onset_of_direct_absorption_at_10_per_μm_eV": 3.81, "direct_absorption_at_589_nm_per_μm": 0, "efficiency_of_an_ideal_solar_cell_0.5_μm_thick_by_direct_absorption_percent": 2.0}, "ground_state": {"method": "r²SCAN+U", "program": "dft", "energy_above_hull_meV_per_atom": 84, "magnetic_order": "antiferromagnetic"}, "notes_on_the_results": {"notes": ["Every transition is moved up by 1.46 eV, which makes the least direct gap 3.34 eV, as in HSE06. That is also its band gap.", "The transition across r²SCAN+U's least direct gap is forbidden or nearly so: its Kane energy 2|p|²/m is under 0.01 eV. No transition at that point up to 3.0 eV higher has a mean Kane energy of 1 eV.", "Some polarisation reaches 1 per μm at 3.34 eV, and at 3.71 eV all of them do, a spread of 0.37 eV. The first polarisation lies at 40° from c and the last at 31° from a, 88° apart.", "Up to 10 eV, the mean ε₂, smoothed by 0.1 eV, has peaks of 0.83 at 3.8 eV, 2.7 at 5.1 eV and 3.1 at 6.0 eV.", "The remaining notes are on the crystal's structure and ground state.", "The crystal lies 84 meV per atom above another structure of this formula, one from our own calculations in space group P-1 too but with its atoms arranged differently.", "The crystal has moments on Cu, which has no U, and in our tests on such compounds the gap in r²SCAN+U was typically a third of HSE06's."]}, "run_times": {"this_property": ["HSE06 single point with band energies (34 atoms, 24 k-points, bands at 9 k-points, spin-polarised): 2.6 min on 16 vCPUs (Intel Xeon).", "r²SCAN+U single point with independent-particle optics (34 atoms, 120 k-points, 60-point k-mesh for the optics, 251 bands, k·p interpolation between the k-points, spin-polarised): 4.7 min on 16 vCPUs (Intel Xeon).", "r²SCAN+U single point with independent-particle optics (34 atoms, 120 k-points, 1 k-point for the optics, 66 empty bands, spin-polarised): 48 s on 16 vCPUs (AMD EPYC).", "Together these used 2.1 vCPU-hours."]}}